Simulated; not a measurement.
{"formula": "Y(CN2)F", "space_group": "P2_1/m", "property": "electronic permittivity and Born charges", "method": {"name": "HSE06 perturbation theory, with the ions held, on the structure from r²SCAN", "program": "dft", "known_error": "In our tests of HSE06 on 19 crystals without moments, the electronic permittivity was typically 2% from the measured one, and at worst 35% too low."}, "notes": ["The indices and the reflectance, at normal incidence, hold well below the gap and above the vibrations, and the polarisability is by Clausius and Mossotti's relation. A single permittivity is a mean over directions, and the single index and the reflectance follow from the mean electronic permittivity. The principal indices are listed lowest first, and the birefringence is their spread.", "Tensors have x along a and y in the plane of a and b, and a Born tensor is that of the atom at its site's listed position, with a row for each direction of the field. An element's sites are numbered in the structure's order.", "The structure's stability wasn't tested in HSE06.", "The remaining notes are on the crystal's structure and ground state.", "The gap in r²SCAN is typically 20 to 30% too narrow, by our tests."], "values": {"electronic_permittivity": 3.67, "refractive_index": 1.92, "principal_refractive_indices": [1.701, 1.773, 2.229], "birefringence": 0.527, "reflectance_below_the_gap": 0.099, "electronic_polarisability_Å3_per_formula_unit": 6.83, "electronic_permittivity_tensor": [[4.85, 0, -0.47], [0, 3.14, 0], [-0.47, 0, 3.01]], "born_charges_e": [{"site": "Y", "mean": 4.02, "tensor": [[4.45, 0, -0.47], [0, 4.01, 0], [-0.51, 0, 3.59]]}, {"site": "C", "mean": 1.87, "tensor": [[4.95, 0, -1.23], [0, 0.14, 0], [-1.03, 0, 0.53]]}, {"site": "N1", "mean": -2.35, "tensor": [[-4.18, 0, 0.44], [0, -1.45, 0], [0.47, 0, -1.43]]}, {"site": "N2", "mean": -2.14, "tensor": [[-4.02, 0, 0.95], [0, -1.37, 0], [0.69, 0, -1.02]]}, {"site": "F", "mean": -1.4, "tensor": [[-1.19, 0, 0.31], [0, -1.33, 0], [0.38, 0, -1.67]]}]}, "structure": {"cell": {"a": 5.421, "b": 3.504, "c": 6.452, "beta": 97.38}, "sites": [["Y", "2e", 0.1443, 0.25, 0.2687], ["C", "2e", 0.3517, 0.25, 0.8318], ["N", "2e", 0.1381, 0.25, 0.8803], ["N", "2e", 0.5595, 0.25, 0.7831], ["F", "2e", 0.8346, 0.25, 0.4867]], "relaxed_in": "r²SCAN", "starting_structure": "a calculated one from the Alexandria database"}, "ground_state": {"method": "r²SCAN", "program": "dft", "energy_above_hull_meV_per_atom": 12, "magnetic_order": "none"}, "run_times": {"this_property": ["HSE06 single point (10 atoms, 24 k-points): 6 s on 16 vCPUs (Intel Xeon).", "HSE06 DFPT permittivity and Born charges with their ground state (10 atoms, 24 k-points, 64-point k-mesh for the field's response in a reduced basis, 384-point k-mesh for the sum of the electric susceptibility, 24-point k-mesh for the exact exchange in that response): 21 min on 16 vCPUs (Intel Xeon).", "Together these used 5.7 vCPU-hours."]}}